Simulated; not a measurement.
{"formula": "CuMg2V2O8", "space_group": "P2_1/c", "property": "surface energy and band edges", "of": {"face": "(1 0 -1)", "termination": "O, with O at 0.44 Å and O at 1.02 Å beneath it as cut"}, "method": {"name": "r²SCAN on a slab, with HSE06 for the band edges that are marked so", "program": "dft", "known_error": "Magnets with a gap are untested, and on ten faces of other crystals ionisation energies were on average 0.8 eV too low in r²SCAN and 0.4 eV off in HSE06, and up to 1.7 and 1.1 too low."}, "notes": ["The slab was started in the crystal's magnetic order, and no other was tried at the face.", "The band edges are the crystal's own, and leave out the face's states in the gap.", "The moments are sizes, for each element's outermost atoms, however deep those lie. Each is within a sphere whose radius is about 0.4 of its atom's shortest bond, so a change in that bond at the face changes the value by that alone.", "The cut isn't flat, but goes round some atoms.", "The cut breaks 11.1 Mg–O (2.02 to 2.12 Å) and 7.4 Cu–O (1.99 to 2.38 Å) bonds per nm², for the two new faces together.", "The slab's atoms weren't shaken in DFT, so any distortion that orders the orbitals at the face may have been missed. In our tests with a U on six faces whose ions have a choice of orbitals, shaking lowered two surface energies, by 12 and 23%.", "The slab is bare and stoichiometric. A learned potential (PET-OMat) chose its cut and starting positions, from which r²SCAN relaxed it, with its middle held. A reconstruction may have been missed.", "The remaining notes are on the crystal's structure and ground state.", "r²SCAN can choose the wrong magnetic order, or give one to a crystal that really has none."], "caution": "The crystal's structure or ground state is in some doubt; see the notes after the results.", "structure": {"cell": {"a": 6.388, "b": 8.12, "c": 6.162, "beta": 115.99}, "sites": [["Cu", "2a", 0, 0, 0], ["Mg", "4e", 0.2709, 0.2492, 0.3836], ["V", "4e", 0.2425, 0.6248, 0.1375], ["O", "4e", 0.0059, 0.2385, 0.0019], ["O", "4e", 0.225, 0.5025, 0.3571], ["O", "4e", 0.2461, 0.5029, 0.923], ["O", "4e", 0.4999, 0.2295, 0.2402]], "relaxed_in": "r²SCAN", "starting_structure": "a calculated one from the Materials Project", "slab": {"atoms": 78, "thickness_A": 16.0, "surface_cell": {"a": 6.65, "b": 8.12, "gamma": 90.0}}}, "values": {"surface_energy_J_per_m2": 0.95, "ionisation_energy_eV": 7.39, "electron_affinity_eV": 6.01, "ionisation_energy_hse06_eV": 8.59, "electron_affinity_hse06_eV": 5.0, "gap_at_face_eV": 1.14, "empty_surface_states_below_conduction_bottom_eV": 0.24, "tensile_surface_stress_averaged_over_directions_N_per_m": 0.8, "outer_atoms_move_out_from_slab_middle_A": {"O": 0.11}, "moment_within_spheres_of_topmost_atoms_μB": {"Cu": 0.6}, "their_moment_within_spheres_in_the_crystal_μB": {"Cu": 0.67}}, "ground_state": {"method": "r²SCAN", "program": "dft", "energy_above_hull_meV_per_atom": 8, "magnetic_order": "ferromagnetic", "kind_of_order_is_decided_in_this_method": false}, "notes_on_the_results": {"notes": ["The remaining notes are on the crystal's structure and ground state.", "The magnetic order is undecided, since the lowest states are too close to rank with confidence.", "Without a U, the gap in r²SCAN of a compound with moments on an open d shell can be several times too narrow."]}, "run_times": {"this_property": ["The learned potential PET-OMat, first guess at the structure, which DFT may not use (26 atoms): 9 s on 4 vCPUs (Intel Xeon).", "The learned potential PET-OMat, screening and relaxations of candidate slabs, 5 runs: from 1.7 min (at most 96 atoms, 1 face) to 13 min (at most 200 atoms, 7 faces) on 16 vCPUs (AMD EPYC), summing to 26 min.", "r²SCAN relaxation in a fixed cell, 6 runs (spin-polarised, cell with vacuum): from 48 s (52 atoms, 6 k-points, 6 steps) to 6.6 min (156 atoms, 9 k-points, 8 steps) on 16 vCPUs (AMD EPYC), summing to 15 min.", "r²SCAN single point, 16 runs (spin-polarised): from 14 s (26 atoms, 48 k-points) to 12 min (78 atoms, 81 k-points, cell with vacuum) on 16 vCPUs, summing to 34 min.", "r²SCAN single point with band energies, 3 runs (spin-polarised, cell with vacuum): from 2.9 min (78 atoms, 20 k-points, bands at 16 k-points) to 9.4 min (156 atoms, 12 k-points, bands at 14 k-points) on 16 vCPUs (AMD EPYC), summing to 15 min.", "r²SCAN single point with band energies (26 atoms, 32 k-points, bands at 1 k-point, spin-polarised): 26 s on 4 vCPUs (AMD EPYC).", "HSE06 single point with band energies (26 atoms, 32 k-points, bands at 3 k-points, spin-polarised): 70 s on 16 vCPUs (AMD EPYC).", "HSE06 single point, 3 runs (spin-polarised, cell with vacuum): from 3.1 min (52 atoms, 6 k-points) to 10 min (104 atoms, 4 k-points) on 16 vCPUs (AMD EPYC), summing to 17 min.", "Together these used 29 vCPU-hours.", "These runs were for 4 cuts of its faces together."]}}